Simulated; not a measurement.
{"defect": "a vacancy of W", "place": "3.2 Å into the monolayer WSe₂ from interface 2, monolayer WSe₂ over h-BN", "stack": "h-BN on monolayer WSe₂", "series": ["the W vacancy in a stack of h-BN on monolayer WSe₂, by its depth at interface 1, monolayer WSe₂ under h-BN"], "model": "The clean cell has 216 atoms and is 13.2 × 11.4 Å in the plane. It repeats 6 Å of monolayer WSe₂ and 10 Å of h-BN, with no vacuum. The periodic stack alternates unstrained monolayer WSe₂ with three layers of h-BN, which are turned to fit its cell and compressed by about 0.4%. No bond crosses the van der Waals gaps. Its atoms and its period were relaxed in r²SCAN+rVV10, from one relative shift of the layers.", "method": "Plane-wave PAW DFT in our DFT code, with waves that fade out about a cutoff of 510 eV and end at 561, the one k-point (¼, ¼, ¼) and 0.01 eV of Gaussian smearing. The meta-GGA r²SCAN and the screened hybrid HSE06 each relaxed all the atoms, at a fixed lattice. In this stack r²SCAN has rVV10 and HSE06 has D3(BJ), and the others have no dispersion. In the model that corrects for periodic images, the sheet has its bulk crystal's permittivities over one layer's spacing, and a further 0.6 Å of vacuum, with smoothed edges, parts it from the insulator on each side. That width was fitted to the far atoms' potentials in 58 charged states of such stacks with glasses, and in five with h-BN. The learned potential PET-MAD, which knows no charge, relaxed 72 starts near this site and proposed 24 forms. Rough neutral single points, and then the relaxed states' orbitals, suggested which charges could be stable with the Fermi level between about -0.2 and 2.0 eV on HSE06's scale below. No charge past ±4 was tried, nor past ±2 in a cell that differs from the clean one only by an O atom or an added H. r²SCAN relaxed the likeliest forms, and some that were built by rule, with the charge +4, +3, +2, +1, 0, −1, −2, −3 or −4. In each charge that it held, it also relaxed any new form among the lowest two that another learned potential found from those forms and 32 or more distortions. That search had two rounds, whose starts and forms are counted together, repeats included. The second had more and other distortions, and handed up to twice as many forms to r²SCAN. HSE06 relaxed the lowest of them and further starts, with the charge +2, +1, 0, −1, −2, −3 or −4. Each charge's lowest state was then solved again, in every functional, with a free spin and a search for lower electronic states. A charge counts only if it stays at the defect. Its periodic images are removed by this study's own solution of Komsa and Pasquarello's model, with a Gaussian charge and a fitted dipole between layers of calculated permittivity, lined up at the far atoms. As a check, HSE06 relaxed each state again in a cell of twice the area, without that search. A layer's band edges are calculated apart, in the same functional on a k-mesh, and lined up by the potential at its inner atoms. They are the bulk material's, and lack a thin layer's confinement, though a monolayer's are those of the lone sheet. A crystal's have r²SCAN's shift from spin–orbit coupling, which nothing else has, and a glass's lie in the tails of its bands. No energy has vibrations or temperature.", "known_errors": "Against 10 measured levels of dangling bonds at Si and SiC under SiO₂, HSE06 was 0.58 eV off on average (28% of the gap). That failed our check, as it did no better between like cases than predicting no change. On Si its +1/0 levels were on average 0.31 eV too low (28%), and its 0/−1 levels 0.13 eV too high (12%). On SiC those of a C adatom over a second-layer C, which may not be the measured centre, were 2.01 eV too high (62%). Against 46 measured levels of main-group defects in bulk crystals, placed in the middle of such stacks' channels, HSE06 gave a value for 43, and was 0.13 eV off on average (7% of the gap). That missed our marks, but beat predicting no change between like cases. Against 24 measured levels of transition metals placed likewise, HSE06 was 0.18 eV off on average (13% of the gap). That passed our check. Against 9 measured levels in insulators, which are less surely assigned, HSE06 gave a value for 7, and was 0.54 eV off on average (8% of the insulator's calculated gap), mostly too low. That missed our marks, but beat predicting no change between like cases. Against 36 measured valence offsets at insulators, HSE06 was 0.73 eV off on average (36% of their size), mostly too low. That missed our marks, but beat predicting no change between like cases. HSE06's isotropic hyperfine couplings were a median of 22% from 9 measured ones. That missed our marks, but beat predicting no change between like cases. A 4×4 k-mesh moved r²SCAN's formation energies of seven defects by up to 0.03 eV (about 1%) in a stack on Si that is 12 Å wide, and a Si vacancy's by 0.18 eV (about 5%) in one of 11 Å. The search for forms had one round unless the method says two, and it can miss a lower one, above all in a glass. After one round, a harder search put some charge over 0.1 eV lower in r²SCAN in 18 of 70 random defects, by 0.55 eV on average (19% of those formation energies) and up to 1.3. After two, a third round did so in 8 of 50 others, by 0.47 eV on average (23% of those formation energies) and up to 1.0. A state with fewer than two unpaired electrons had our DFT code's light search for lower electronic states, and its standard one lowered none of 180 such states. In 139 defects, VASP's r²SCAN levels on the same structures differed by 0.02 eV on average (0.8% of the first layer's HSE06 gap).", "notes": ["In HSE06's charge +1, 0, −1, −2 and −3 the whole sheet has slid along the film, as only so small a cell allows. That is in its energy.", "In HSE06's charge +1, 0, −1, −2 and −3 the atoms that have moved or rebonded reach nearly or right across the cell, so that form may need its own periodic images. ", "At a level outside the gap of monolayer WSe₂, one of the two charges would in time give its carrier to those bands. It stays at the defect here, since this thin cell's gap is wider or its own atoms hold it.", "In r²SCAN charge −3 has another spin than in HSE06."], "conventions": "Edges, levels and orbitals count from each functional's own valence edge of monolayer WSe₂, where that layer comes nearest to the defect. A formation energy has the Fermi level there, and exchanges atoms with bcc W. A solid element has its r²SCAN structure, a dense k-mesh, and no spin unless it's Cr, Mn, Fe, Co or Ni. A hybrid's energy for a metal is a doubtful zero, as the program often warned there of an unstable state, and its search lowered Co and Ni by 0.1 to 0.3 eV an atom. Atoms keep their numbers in the clean stack. The near atoms' places count from the defect's centre, with z across the layers. Each is at its periodic image nearest that, so a bond may cross the cell's edge. An IAO charge is an atom's charge in our DFT code's intrinsic atomic orbitals. A distortion leaves out any shift of the whole sheet against the film, or between the layers of h-BN.", "the_site_in_the_clean_stack_in_HSE06": {"atoms": [{"atom": "W6", "bonds_angstrom": ["Se 2.519", "Se 2.519", "Se 2.520", "Se 2.520", "Se 2.520", "Se 2.520"], "iao_charge": 0.32}], "distances_between_its_neighbours_angstrom": [3.3, 3.3, 3.3, 3.3, 3.3, 3.3]}, "band_edges_eV": {"HSE06": {"monolayer WSe₂": {"valence": 0.0, "conduction": 1.75}, "h-BN": {"valence": -1.53, "conduction": 4.0}}, "HISS": {"monolayer WSe₂": {"valence": 0.0, "conduction": 1.82}, "h-BN": {"valence": -1.84, "conduction": 4.41}}, "TASK": {"monolayer WSe₂": {"valence": 0.0, "conduction": 1.49}, "h-BN": {"valence": -1.32, "conduction": 4.56}}, "r²SCAN": {"monolayer WSe₂": {"valence": 0.0, "conduction": 1.41}, "h-BN": {"valence": -1.12, "conduction": 3.61}}, "G₀W₀ from HSE06, in the bulk crystal, on HSE06's scale, with no like correction to the defect's levels": {"known_error": "G₀W₀'s edges aren't shown to be better than the hybrids'. It has no vertex terms or vibrations, its gap of Si is 1.41 eV, or 26% over the 1.12 measured at room temperature, and a start from r²SCAN made seven crystals' gaps 6 to 15% narrower.", "h-BN": {"valence": -2.53, "conduction": 4.2}}}, "lowest held charges as the Fermi level rises through the gap of monolayer WSe₂": {"HSE06": ["0", "−1", "−2"], "HISS": ["+1", "0", "−1", "−2"], "TASK": ["0", "−1", "−2"], "r²SCAN": ["0", "−1", "−2"]}, "charge_transition_levels": [{"charges": "+1/0", "eV": {"HSE06": -0.01, "HISS": 0.03, "TASK": -0.38, "r²SCAN": -0.21}, "against monolayer WSe₂": {"under the valence edge": ["HSE06", "TASK", "r²SCAN"], "in the gap": ["HISS"]}, "in_HSE06": {"both_charges_can_be_the_lowest": true, "mass_weighted_distortion_angstrom_root_u": 3.9, "from the edges of monolayer WSe₂, eV": {"over_valence": -0.01, "under_conduction": 1.76}, "from the edges of h-BN, eV": {"over_valence": 1.52, "under_conduction": 4.01}, "at the fixed atoms of charge +1": {"vertical_level_eV": 0.09, "relaxation_energy_eV": 0.1}, "at the fixed atoms of charge 0": {"vertical_level_eV": -0.25, "relaxation_energy_eV": 0.24}}}, {"charges": "0/−1", "eV": {"HSE06": 0.59, "HISS": 0.56, "TASK": 0.49, "r²SCAN": 0.46}, "against monolayer WSe₂": {"in the gap": ["HSE06", "HISS", "TASK", "r²SCAN"]}, "in_HSE06": {"both_charges_can_be_the_lowest": true, "mass_weighted_distortion_angstrom_root_u": 4.2, "from the edges of monolayer WSe₂, eV": {"over_valence": 0.59, "under_conduction": 1.16}, "from the edges of h-BN, eV": {"over_valence": 2.12, "under_conduction": 3.41}, "at the fixed atoms of charge 0": {"vertical_level_eV": 0.75, "relaxation_energy_eV": 0.16}, "at the fixed atoms of charge −1": {"vertical_level_eV": 0.47, "relaxation_energy_eV": 0.13}}}, {"charges": "−1/−2", "eV": {"HSE06": 1.22, "HISS": 1.2, "TASK": 1.14, "r²SCAN": 1.08}, "against monolayer WSe₂": {"in the gap": ["HSE06", "HISS", "TASK", "r²SCAN"]}, "in_HSE06": {"both_charges_can_be_the_lowest": true, "mass_weighted_distortion_angstrom_root_u": 2.9, "from the edges of monolayer WSe₂, eV": {"over_valence": 1.22, "under_conduction": 0.53}, "from the edges of h-BN, eV": {"over_valence": 2.75, "under_conduction": 2.78}, "at the fixed atoms of charge −1": {"vertical_level_eV": 1.33, "relaxation_energy_eV": 0.11}, "at the fixed atoms of charge −2": {"vertical_level_eV": 1.14, "relaxation_energy_eV": 0.09}}}, {"charges": "−2/−3", "eV": {"HSE06": 1.89, "HISS": 1.97, "TASK": 1.97, "r²SCAN": 1.72}, "against monolayer WSe₂": {"over the conduction edge": ["HSE06", "HISS", "TASK", "r²SCAN"]}, "in_HSE06": {"both_charges_can_be_the_lowest": true, "mass_weighted_distortion_angstrom_root_u": 3.6, "from the edges of monolayer WSe₂, eV": {"over_valence": 1.89, "under_conduction": -0.14}, "from the edges of h-BN, eV": {"over_valence": 3.42, "under_conduction": 2.11}, "at the fixed atoms of charge −2": {"vertical_level_eV": 1.97, "relaxation_energy_eV": 0.08}, "at the fixed atoms of charge −3": {"vertical_level_eV": 1.79, "relaxation_energy_eV": 0.1}}}], "U = E(q+1) + E(q−1) − 2E(q), in eV, by q": {"+1": {"r²SCAN": 0.49}, "0": {"HSE06": 0.6, "HISS": 0.53, "TASK": 0.88, "r²SCAN": 0.67}, "−1": {"HSE06": 0.63, "HISS": 0.64, "TASK": 0.65, "r²SCAN": 0.62}, "−2": {"HSE06": 0.67, "HISS": 0.77, "TASK": 0.83, "r²SCAN": 0.64}}, "charge_states": [{"charge": "+1", "formation_energy_eV": {"HSE06": 6.22, "HISS": 6.22, "r²SCAN": 5.78}, "in_HSE06": {"net_spin_moment_mu_B": 3, "atoms": [{"atom": "Se7", "bonds_angstrom": {"W17": 2.488, "W20": 2.491}, "bond_angles_degrees": [82.2], "iao_charge": -0.15, "iao_charge_in_the_clean_stack": -0.15}, {"atom": "Se8", "bonds_angstrom": {"W17": 2.488, "W20": 2.491}, "bond_angles_degrees": [82.2], "iao_charge": -0.14, "iao_charge_in_the_clean_stack": -0.15}, {"atom": "Se27", "bonds_angstrom": {"W38": 2.489, "W26": 2.512}, "bond_angles_degrees": [83.0], "iao_charge": -0.15, "iao_charge_in_the_clean_stack": -0.14}, {"atom": "Se28", "bonds_angstrom": {"W38": 2.489, "W26": 2.512}, "bond_angles_degrees": [83.0], "iao_charge": -0.15, "iao_charge_in_the_clean_stack": -0.14}, {"atom": "Se2", "bonds_angstrom": {"W9": 2.488, "W1": 2.508}, "bond_angles_degrees": [82.7], "iao_charge": -0.15, "iao_charge_in_the_clean_stack": -0.15}, {"atom": "Se3", "bonds_angstrom": {"W9": 2.488, "W1": 2.508}, "bond_angles_degrees": [82.7], "iao_charge": -0.15, "iao_charge_in_the_clean_stack": -0.15}], "distances_across_the_defect_angstrom": {"Se27–Se28": 3.11, "Se2–Se3": 3.11, "Se7–Se8": 3.15, "Se27–Se2": 3.25, "Se28–Se3": 3.25, "Se7–Se2": 3.32}, "largest_move_of_a_host_atom_angstrom": {"within 5 Å": 1.13, "beyond": 1.08}, "hirshfeld_spins": {"Se27": 0.35, "Se28": 0.35, "Se3": 0.34, "Se2": 0.34}, "hyperfine_couplings_MHz": [{"atom": "Se27", "isotope": "Se-77", "isotropic": 26.0, "principal_values": [-40.2, -36.4, 154.4]}, {"atom": "Se28", "isotope": "Se-77", "isotropic": 25.8, "principal_values": [-40.3, -36.5, 154.2]}, {"atom": "Se3", "isotope": "Se-77", "isotropic": 27.6, "principal_values": [-36.4, -33.7, 153.1]}, {"atom": "Se2", "isotope": "Se-77", "isotropic": 27.8, "principal_values": [-36.1, -33.4, 153.0]}], "localised_orbitals": [{"eV": -1.17, "spin": "up", "filling": 1.0, "share_on_the_near_atoms": 0.76, "largest_shares": {"Se7": 0.2, "Se8": 0.2, "Se27": 0.11, "Se28": 0.11}}, {"eV": -1.12, "spin": "down", "filling": 1.0, "share_on_the_near_atoms": 0.78, "largest_shares": {"Se8": 0.13, "Se7": 0.13, "Se2": 0.12, "Se3": 0.12}}, {"eV": -1.05, "spin": "up", "filling": 1.0, "share_on_the_near_atoms": 0.78, "largest_shares": {"Se2": 0.19, "Se3": 0.19, "Se27": 0.14, "Se28": 0.14}}, {"eV": -0.69, "spin": "up", "filling": 1.0, "share_on_the_near_atoms": 0.74, "largest_shares": {"W1": 0.19, "W26": 0.19, "W9": 0.06, "W38": 0.04}}, {"eV": 0.04, "spin": "up", "filling": 0.0, "share_on_the_near_atoms": 0.75, "largest_shares": {"W20": 0.16, "W17": 0.15, "W38": 0.09, "W9": 0.07}}, {"eV": 0.08, "spin": "down", "filling": 0.0, "share_on_the_near_atoms": 0.81, "largest_shares": {"Se8": 0.23, "Se7": 0.22, "Se27": 0.09, "Se28": 0.09}}, {"eV": 0.13, "spin": "down", "filling": 0.0, "share_on_the_near_atoms": 0.76, "largest_shares": {"W20": 0.17, "W9": 0.11, "W17": 0.1, "W1": 0.06}}], "included_correction_for_periodic_images_eV": 0.11, "near_atoms_angstrom": {"Se2": [-1.06, 1.06, 1.55], "Se3": [-1.07, 1.06, -1.57], "Se27": [0.54, -1.76, 1.55], "Se28": [0.54, -1.76, -1.56], "W1": [-2.79, 0.12, -0.01], "Se7": [2.25, 1.11, 1.57], "Se8": [2.25, 1.11, -1.59], "W26": [-1.14, -2.79, -0.01], "W9": [-1.18, 3.0, -0.01], "W38": [2.17, -2.81, -0.01], "Se15": [-2.75, -1.78, 1.65], "W20": [2.31, 3.04, -0.01], "W17": [3.95, 0.2, -0.01], "Se10": [0.56, 3.89, 1.62], "Se11": [0.56, 3.89, -1.63], "Se39": [3.81, -1.74, 1.61], "Se40": [3.82, -1.74, -1.63]}}, "higher_forms_without_the_electronic_search": {"HSE06": [{"eV_higher": 0.07, "net_spin_moment_mu_B": 1}], "r²SCAN": [{"eV_higher": 0.02, "net_spin_moment_mu_B": 1}, {"eV_higher": 0.06, "net_spin_moment_mu_B": 1}]}}, {"charge": "0", "formation_energy_eV": {"HSE06": 6.21, "HISS": 6.25, "r²SCAN": 5.56}, "in_HSE06": {"net_spin_moment_mu_B": 0, "atoms": [{"atom": "Se7", "bonds_angstrom": {"W17": 2.422, "W20": 2.555}, "bond_angles_degrees": [80.7], "iao_charge": -0.24, "iao_charge_in_the_clean_stack": -0.15}, {"atom": "Se8", "bonds_angstrom": {"W20": 2.418, "W17": 2.548}, "bond_angles_degrees": [80.9], "iao_charge": -0.23, "iao_charge_in_the_clean_stack": -0.15}, {"atom": "Se27", "bonds_angstrom": {"W26": 2.424, "W38": 2.548}, "bond_angles_degrees": [81.2], "iao_charge": -0.23, "iao_charge_in_the_clean_stack": -0.14}, {"atom": "Se28", "bonds_angstrom": {"W38": 2.425, "W26": 2.552}, "bond_angles_degrees": [81.2], "iao_charge": -0.24, "iao_charge_in_the_clean_stack": -0.14}, {"atom": "Se2", "bonds_angstrom": {"W9": 2.417, "W1": 2.553}, "bond_angles_degrees": [81.0], "iao_charge": -0.22, "iao_charge_in_the_clean_stack": -0.15}, {"atom": "Se3", "bonds_angstrom": {"W1": 2.417, "W9": 2.558}, "bond_angles_degrees": [80.9], "iao_charge": -0.23, "iao_charge_in_the_clean_stack": -0.15}], "distances_across_the_defect_angstrom": {"Se2–Se3": 3.23, "Se27–Se28": 3.23, "Se7–Se8": 3.24, "Se8–Se3": 3.37, "Se27–Se2": 3.38, "Se7–Se2": 3.39}, "largest_move_of_a_host_atom_angstrom": {"within 5 Å": 0.85, "beyond": 0.84}, "localised_orbitals": [{"eV": -0.23, "spin": "both", "filling": 1.0, "share_on_the_near_atoms": 0.77, "largest_shares": {"Se3": 0.13, "Se28": 0.11, "Se7": 0.11, "Se2": 0.1}}, {"eV": -0.15, "spin": "both", "filling": 1.0, "share_on_the_near_atoms": 0.76, "largest_shares": {"Se27": 0.13, "Se28": 0.12, "Se7": 0.11, "Se8": 0.1}}, {"eV": 0.64, "spin": "both", "filling": 0.0, "share_on_the_near_atoms": 0.78, "largest_shares": {"W26": 0.1, "W1": 0.08, "W38": 0.08, "W9": 0.07}}, {"eV": 0.7, "spin": "both", "filling": 0.0, "share_on_the_near_atoms": 0.77, "largest_shares": {"W20": 0.1, "W17": 0.09, "W9": 0.08, "W38": 0.08}}, {"eV": 0.98, "spin": "both", "filling": 0.0, "share_on_the_near_atoms": 0.81, "largest_shares": {"W1": 0.09, "W26": 0.09, "W20": 0.09, "W9": 0.08}}], "included_correction_for_periodic_images_eV": 0.0, "near_atoms_angstrom": {"Se8": [1.12, 1.13, -1.59], "Se7": [1.2, 1.06, 1.64], "Se27": [-0.59, -1.85, 1.59], "Se28": [-0.47, -1.87, -1.64], "W17": [2.81, 0.19, 0.06], "Se2": [-2.19, 1.13, 1.58], "Se3": [-2.25, 1.03, -1.64], "W38": [1.08, -2.84, -0.05], "W20": [1.21, 2.98, -0.04], "W26": [-2.15, -2.84, 0.02], "Se40": [2.73, -1.75, -1.62], "Se39": [2.71, -1.79, 1.63], "W9": [-2.26, 2.97, 0.03], "W1": [-3.88, 0.18, -0.07], "Se10": [-0.52, 3.86, 1.62], "Se11": [-0.54, 3.85, -1.63], "Se15": [-3.8, -1.75, 1.6]}}, "higher_forms_without_the_electronic_search": {"HSE06": [{"eV_higher": 0.01, "net_spin_moment_mu_B": 2}], "r²SCAN": [{"eV_higher": 0.03, "net_spin_moment_mu_B": 2}, {"eV_higher": 0.46, "net_spin_moment_mu_B": 0, "new_bonds_angstrom": {"Se7–Se8": 2.37}}, {"eV_higher": 0.59, "net_spin_moment_mu_B": 0, "new_bonds_angstrom": {"Se2–Se3": 2.43}}]}}, {"charge": "−1", "formation_energy_eV": {"HSE06": 6.81, "HISS": 6.81, "r²SCAN": 6.02}, "in_HSE06": {"net_spin_moment_mu_B": 1, "atoms": [{"atom": "Se7", "bonds_angstrom": {"W17": 2.426, "W20": 2.546}, "bond_angles_degrees": [80.7], "iao_charge": -0.27, "iao_charge_in_the_clean_stack": -0.15}, {"atom": "Se8", "bonds_angstrom": {"W20": 2.421, "W17": 2.539}, "bond_angles_degrees": [80.9], "iao_charge": -0.25, "iao_charge_in_the_clean_stack": -0.15}, {"atom": "Se27", "bonds_angstrom": {"W38": 2.488, "W26": 2.511}, "bond_angles_degrees": [80.5], "iao_charge": -0.33, "iao_charge_in_the_clean_stack": -0.14}, {"atom": "Se28", "bonds_angstrom": {"W38": 2.456, "W26": 2.489}, "bond_angles_degrees": [81.6], "iao_charge": -0.24, "iao_charge_in_the_clean_stack": -0.14}, {"atom": "Se2", "bonds_angstrom": {"W9": 2.445, "W1": 2.491}, "bond_angles_degrees": [81.5], "iao_charge": -0.23, "iao_charge_in_the_clean_stack": -0.15}, {"atom": "Se3", "bonds_angstrom": {"W1": 2.499, "W9": 2.509}, "bond_angles_degrees": [80.1], "iao_charge": -0.34, "iao_charge_in_the_clean_stack": -0.15}, {"atom": "W26", "bonds_angstrom": {"Se28": 2.489, "Se15": 2.509, "Se27": 2.511, "Se13": 2.511, "Se14": 2.516, "Se16": 2.544}, "iao_charge": 0.41, "iao_charge_in_the_clean_stack": 0.32}, {"atom": "W1", "bonds_angstrom": {"Se2": 2.491, "Se3": 2.499, "Se16": 2.506, "Se31": 2.509, "Se30": 2.516, "Se15": 2.541}, "iao_charge": 0.41, "iao_charge_in_the_clean_stack": 0.32}], "distances_across_the_defect_angstrom": {"Se2–Se3": 3.24, "Se27–Se28": 3.24, "Se7–Se8": 3.25, "Se7–Se2": 3.32, "Se8–Se28": 3.33, "Se27–Se2": 3.37}, "largest_move_of_a_host_atom_angstrom": {"within 5 Å": 0.83, "beyond": 0.73}, "hirshfeld_spins": {"W26": 0.27, "W1": 0.26, "W9": 0.18, "W38": 0.17}, "hyperfine_couplings_MHz": [{"atom": "Se8", "isotope": "Se-77", "isotropic": 18.6, "principal_values": [-26.5, -22.1, 104.4]}, {"atom": "Se7", "isotope": "Se-77", "isotropic": 4.9, "principal_values": [-26.2, -21.8, 62.6]}, {"atom": "Se2", "isotope": "Se-77", "isotropic": 1.5, "principal_values": [-39.9, 19.6, 24.9]}, {"atom": "W1", "isotope": "W-183", "isotropic": -15.3, "principal_values": [-31.2, -12.0, -2.7]}], "localised_orbitals": [{"eV": 0.42, "spin": "down", "filling": 1.0, "share_on_the_near_atoms": 0.78, "largest_shares": {"Se7": 0.17, "Se27": 0.15, "Se8": 0.14, "Se3": 0.14}}, {"eV": 0.5, "spin": "down", "filling": 1.0, "share_on_the_near_atoms": 0.78, "largest_shares": {"Se3": 0.22, "Se27": 0.19, "Se28": 0.12, "Se2": 0.11}}, {"eV": 0.51, "spin": "up", "filling": 1.0, "share_on_the_near_atoms": 0.78, "largest_shares": {"Se3": 0.24, "Se27": 0.22, "Se28": 0.08, "Se2": 0.07}}, {"eV": 0.55, "spin": "up", "filling": 1.0, "share_on_the_near_atoms": 0.78, "largest_shares": {"W26": 0.1, "W1": 0.1, "W9": 0.09, "Se28": 0.09}}, {"eV": 1.25, "spin": "up", "filling": 0.0, "share_on_the_near_atoms": 0.76, "largest_shares": {"W17": 0.15, "W20": 0.13, "Se2": 0.06, "W38": 0.06}}, {"eV": 1.27, "spin": "down", "filling": 0.0, "share_on_the_near_atoms": 0.77, "largest_shares": {"W17": 0.17, "W20": 0.15, "Se2": 0.06, "Se7": 0.06}}, {"eV": 1.33, "spin": "down", "filling": 0.0, "share_on_the_near_atoms": 0.77, "largest_shares": {"W38": 0.13, "W9": 0.12, "W26": 0.12, "W1": 0.12}}], "included_correction_for_periodic_images_eV": 0.13, "near_atoms_angstrom": {"Se8": [1.21, 1.09, -1.59], "Se7": [1.29, 1.05, 1.66], "Se28": [-0.44, -1.79, -1.5], "Se2": [-2.02, 0.99, 1.45], "Se27": [-0.48, -1.99, 1.73], "W17": [2.89, 0.16, 0.07], "Se3": [-2.26, 1.09, -1.78], "W38": [1.12, -2.88, 0.05], "W20": [1.29, 2.95, -0.04], "W26": [-2.11, -2.84, 0.02], "Se40": [2.76, -1.78, -1.56], "W9": [-2.21, 2.91, -0.06], "Se39": [2.79, -1.81, 1.66], "W1": [-3.79, 0.1, -0.07], "Se10": [-0.47, 3.79, 1.58], "Se11": [-0.46, 3.83, -1.66], "Se15": [-3.74, -1.8, 1.62], "Se16": [-3.74, -1.84, -1.66], "Se14": [-2.11, -4.71, -1.65], "Se13": [-2.13, -4.75, 1.65], "Se30": [-5.39, 1.05, 1.62], "Se31": [-5.46, 1.05, -1.68]}}, "higher_forms_without_the_electronic_search": {"HSE06": [{"eV_higher": 0.02, "net_spin_moment_mu_B": 3}], "r²SCAN": [{"eV_higher": 0.05, "net_spin_moment_mu_B": 3}, {"eV_higher": 0.56, "net_spin_moment_mu_B": 1, "new_bonds_angstrom": {"Se27–Se28": 2.42}}]}}, {"charge": "−2", "formation_energy_eV": {"HSE06": 8.03, "HISS": 8.01, "r²SCAN": 7.1}, "in_HSE06": {"net_spin_moment_mu_B": 2, "atoms": [{"atom": "Se7", "bonds_angstrom": {"W17": 2.48, "W20": 2.506}, "bond_angles_degrees": [80.8], "iao_charge": -0.34, "iao_charge_in_the_clean_stack": -0.15}, {"atom": "Se8", "bonds_angstrom": {"W20": 2.47, "W17": 2.504}, "bond_angles_degrees": [81.0], "iao_charge": -0.33, "iao_charge_in_the_clean_stack": -0.15}, {"atom": "Se27", "bonds_angstrom": {"W38": 2.493, "W26": 2.501}, "bond_angles_degrees": [80.6], "iao_charge": -0.35, "iao_charge_in_the_clean_stack": -0.14}, {"atom": "Se28", "bonds_angstrom": {"W26": 2.447, "W38": 2.49}, "bond_angles_degrees": [81.7], "iao_charge": -0.28, "iao_charge_in_the_clean_stack": -0.14}, {"atom": "Se2", "bonds_angstrom": {"W1": 2.443, "W9": 2.475}, "bond_angles_degrees": [81.4], "iao_charge": -0.25, "iao_charge_in_the_clean_stack": -0.15}, {"atom": "Se3", "bonds_angstrom": {"W1": 2.493, "W9": 2.497}, "bond_angles_degrees": [80.0], "iao_charge": -0.35, "iao_charge_in_the_clean_stack": -0.15}, {"atom": "W9", "bonds_angstrom": {"Se2": 2.475, "Se3": 2.497, "Se5": 2.504, "Se4": 2.511, "Se11": 2.525, "Se10": 2.54}, "iao_charge": 0.39, "iao_charge_in_the_clean_stack": 0.32}, {"atom": "W38", "bonds_angstrom": {"Se28": 2.49, "Se27": 2.493, "Se24": 2.503, "Se25": 2.51, "Se39": 2.528, "Se40": 2.536}, "iao_charge": 0.39, "iao_charge_in_the_clean_stack": 0.32}], "distances_across_the_defect_angstrom": {"Se2–Se3": 3.23, "Se27–Se28": 3.24, "Se7–Se8": 3.26, "Se8–Se28": 3.33, "Se7–Se2": 3.34, "Se27–Se2": 3.42}, "largest_move_of_a_host_atom_angstrom": {"within 5 Å": 0.97, "beyond": 0.89}, "hirshfeld_spins": {"W9": 0.38, "W38": 0.38, "W17": 0.29, "W20": 0.22}, "hyperfine_couplings_MHz": [{"atom": "Se8", "isotope": "Se-77", "isotropic": 1.8, "principal_values": [-19.8, -18.9, 44.0]}, {"atom": "Se28", "isotope": "Se-77", "isotropic": 15.4, "principal_values": [2.7, 8.4, 34.9]}, {"atom": "Se7", "isotope": "Se-77", "isotropic": -3.5, "principal_values": [-22.2, -18.1, 29.8]}, {"atom": "Se2", "isotope": "Se-77", "isotropic": 16.7, "principal_values": [10.8, 17.0, 22.4]}], "localised_orbitals": [{"eV": 1.03, "spin": "up", "filling": 1.0, "share_on_the_near_atoms": 0.78, "largest_shares": {"Se3": 0.17, "Se27": 0.16, "Se7": 0.11, "Se8": 0.11}}, {"eV": 1.15, "spin": "down", "filling": 1.0, "share_on_the_near_atoms": 0.78, "largest_shares": {"Se7": 0.23, "Se8": 0.2, "Se27": 0.13, "Se28": 0.08}}, {"eV": 1.15, "spin": "up", "filling": 1.0, "share_on_the_near_atoms": 0.77, "largest_shares": {"W17": 0.12, "W38": 0.11, "Se2": 0.08, "Se7": 0.07}}, {"eV": 1.21, "spin": "up", "filling": 1.0, "share_on_the_near_atoms": 0.78, "largest_shares": {"W9": 0.18, "Se8": 0.1, "W38": 0.1, "W20": 0.07}}, {"eV": 1.91, "spin": "up", "filling": 0.0, "share_on_the_near_atoms": 0.8, "largest_shares": {"W26": 0.15, "W1": 0.13, "Se2": 0.1, "W20": 0.09}}, {"eV": 1.95, "spin": "down", "filling": 0.0, "share_on_the_near_atoms": 0.76, "largest_shares": {"W20": 0.13, "W17": 0.12, "W26": 0.11, "W38": 0.09}}, {"eV": 2.02, "spin": "down", "filling": 0.0, "share_on_the_near_atoms": 0.75, "largest_shares": {"W1": 0.16, "W26": 0.11, "W9": 0.09, "Se28": 0.06}}], "included_correction_for_periodic_images_eV": 0.52, "near_atoms_angstrom": {"Se8": [1.18, 1.17, -1.61], "Se28": [-0.48, -1.72, -1.53], "Se7": [1.23, 1.17, 1.65], "Se27": [-0.47, -1.86, 1.71], "Se2": [-2.11, 1.13, 1.48], "W17": [2.85, 0.25, 0.02], "W38": [1.16, -2.75, 0.04], "Se3": [-2.27, 1.23, -1.74], "W20": [1.24, 3.05, -0.01], "W26": [-2.07, -2.75, 0.01], "Se40": [2.77, -1.69, -1.6], "Se39": [2.79, -1.69, 1.65], "W9": [-2.22, 3.07, -0.05], "W1": [-3.84, 0.3, -0.03], "Se10": [-0.49, 3.92, 1.61], "Se11": [-0.47, 3.95, -1.64], "Se15": [-3.72, -1.66, 1.6], "Se25": [1.16, -4.62, -1.65], "Se24": [1.17, -4.66, 1.67], "Se4": [-3.82, 4.02, 1.64], "Se5": [-3.84, 4.05, -1.68]}}, "higher_forms_without_the_electronic_search": {"HSE06": [{"eV_higher": 0.06, "net_spin_moment_mu_B": 0}], "r²SCAN": [{"eV_higher": 0.03, "net_spin_moment_mu_B": 0}, {"eV_higher": 0.12, "net_spin_moment_mu_B": 4}, {"eV_higher": 0.7, "net_spin_moment_mu_B": 2, "new_bonds_angstrom": {"Se27–Se28": 2.43}}]}}, {"charge": "−3", "formation_energy_eV": {"HSE06": 9.92, "HISS": 9.98, "r²SCAN": 8.82}, "in_HSE06": {"net_spin_moment_mu_B": 1, "atoms": [{"atom": "Se7", "bonds_angstrom": {"W20": 2.472, "W17": 2.503}, "bond_angles_degrees": [81.3], "iao_charge": -0.35, "iao_charge_in_the_clean_stack": -0.15}, {"atom": "Se8", "bonds_angstrom": {"W20": 2.473, "W17": 2.503}, "bond_angles_degrees": [81.3], "iao_charge": -0.35, "iao_charge_in_the_clean_stack": -0.15}, {"atom": "Se27", "bonds_angstrom": {"W26": 2.466, "W38": 2.505}, "bond_angles_degrees": [81.8], "iao_charge": -0.34, "iao_charge_in_the_clean_stack": -0.14}, {"atom": "Se28", "bonds_angstrom": {"W26": 2.467, "W38": 2.505}, "bond_angles_degrees": [81.7], "iao_charge": -0.34, "iao_charge_in_the_clean_stack": -0.14}, {"atom": "Se2", "bonds_angstrom": {"W1": 2.469, "W9": 2.479}, "bond_angles_degrees": [80.7], "iao_charge": -0.33, "iao_charge_in_the_clean_stack": -0.15}, {"atom": "Se3", "bonds_angstrom": {"W1": 2.468, "W9": 2.478}, "bond_angles_degrees": [80.7], "iao_charge": -0.32, "iao_charge_in_the_clean_stack": -0.15}, {"atom": "W9", "bonds_angstrom": {"Se3": 2.478, "Se2": 2.479, "Se4": 2.501, "Se5": 2.501, "Se10": 2.538, "Se11": 2.539}, "iao_charge": 0.38, "iao_charge_in_the_clean_stack": 0.32}, {"atom": "W1", "bonds_angstrom": {"Se3": 2.468, "Se2": 2.469, "Se31": 2.501, "Se30": 2.501, "Se15": 2.546, "Se16": 2.546}, "iao_charge": 0.39, "iao_charge_in_the_clean_stack": 0.32}], "distances_across_the_defect_angstrom": {"Se27–Se28": 3.22, "Se7–Se8": 3.23, "Se2–Se3": 3.23, "Se7–Se27": 3.35, "Se8–Se28": 3.35, "Se8–Se3": 3.41}, "largest_move_of_a_host_atom_angstrom": {"within 5 Å": 0.87, "beyond": 0.81}, "hirshfeld_spins": {"W9": 0.41, "W1": 0.34, "W20": -0.18, "W38": 0.17}, "hyperfine_couplings_MHz": [{"atom": "Se7", "isotope": "Se-77", "isotropic": 1.0, "principal_values": [-52.5, -39.4, 95.0]}, {"atom": "Se8", "isotope": "Se-77", "isotropic": 0.0, "principal_values": [-53.2, -40.0, 93.1]}, {"atom": "Se27", "isotope": "Se-77", "isotropic": 5.5, "principal_values": [-42.4, -28.1, 86.9]}, {"atom": "Se28", "isotope": "Se-77", "isotropic": 4.4, "principal_values": [-42.4, -28.0, 83.6]}], "localised_orbitals": [{"eV": 1.73, "spin": "up", "filling": 1.0, "share_on_the_near_atoms": 0.79, "largest_shares": {"W38": 0.17, "W17": 0.15, "W1": 0.06, "W9": 0.06}}, {"eV": 1.76, "spin": "down", "filling": 1.0, "share_on_the_near_atoms": 0.79, "largest_shares": {"Se7": 0.2, "Se8": 0.2, "Se28": 0.16, "Se27": 0.16}}, {"eV": 1.8, "spin": "up", "filling": 1.0, "share_on_the_near_atoms": 0.76, "largest_shares": {"W9": 0.19, "W1": 0.14, "W17": 0.05, "W38": 0.05}}, {"eV": 1.83, "spin": "down", "filling": 1.0, "share_on_the_near_atoms": 0.78, "largest_shares": {"W20": 0.15, "W17": 0.13, "W26": 0.13, "W38": 0.12}}, {"eV": 2.61, "spin": "up", "filling": 0.0, "share_on_the_near_atoms": 0.78, "largest_shares": {"W26": 0.13, "W20": 0.12, "W1": 0.11, "Se3": 0.1}}, {"eV": 2.63, "spin": "down", "filling": 0.0, "share_on_the_near_atoms": 0.72, "largest_shares": {"W1": 0.12, "W9": 0.1, "W26": 0.1, "Se27": 0.06}}, {"eV": 2.77, "spin": "down", "filling": 0.0, "share_on_the_near_atoms": 0.79, "largest_shares": {"W38": 0.1, "W20": 0.1, "W17": 0.09, "W9": 0.08}}], "included_correction_for_periodic_images_eV": 1.15, "near_atoms_angstrom": {"Se7": [1.21, 1.08, 1.61], "Se8": [1.21, 1.08, -1.61], "Se27": [-0.44, -1.84, 1.61], "Se28": [-0.44, -1.84, -1.61], "W17": [2.85, 0.11, 0.0], "Se3": [-2.2, 1.13, -1.62], "Se2": [-2.2, 1.13, 1.62], "W38": [1.24, -2.77, 0.0], "W20": [1.3, 2.95, 0.0], "W26": [-2.01, -2.84, 0.0], "W9": [-2.22, 3.0, 0.0], "Se39": [2.84, -1.78, 1.65], "Se40": [2.84, -1.78, -1.66], "W1": [-3.84, 0.24, 0.0], "Se11": [-0.45, 3.85, -1.61], "Se10": [-0.45, 3.85, 1.61], "Se15": [-3.67, -1.74, 1.6], "Se16": [-3.67, -1.74, -1.6], "Se5": [-3.82, 3.97, -1.66], "Se4": [-3.82, 3.97, 1.66], "Se31": [-5.47, 1.13, -1.67], "Se30": [-5.48, 1.13, 1.67]}}, "higher_forms_without_the_electronic_search": {"HSE06": [{"eV_higher": 0.0, "net_spin_moment_mu_B": 3}], "r²SCAN": [{"eV_higher": 0.01, "net_spin_moment_mu_B": 1}]}}], "to_add_to_HSE06's_formation_energies_eV": {"with W from monolayer WSe₂ that is in equilibrium with the element Se": -1.91}, "HSE06's levels beyond that range, without the electronic search, eV": {"+2/+1": -0.61, "−3/−4": 2.54}, "charges_tried_and_not_held": {"r²SCAN": {"+4": "a hole lay in the stack's own filled states, wholly or in part", "+3": "a hole lay in the stack's own filled states, wholly or in part"}}, "agreement_of_the_functionals": {"formation_energies_of_one_sign": "5 of 5"}, "run_times": ["r²SCAN relaxation in our DFT code, 83 runs (215 to 216 atoms): 44 to 1,718 s each on 16 vCPUs (AMD EPYC, AMD EPYC 9755, Intel Xeon).", "search of the defect's forms with the learned potential PET-MAD, 2 runs (215 atoms): 276 to 375 s each on 16 vCPUs (AMD EPYC, Intel Xeon).", "r²SCAN single point with a search for lower states in our DFT code, 7 runs (215 to 216 atoms): 251 to 1,391 s each on 16 vCPUs (AMD EPYC, Intel Xeon).", "r²SCAN rough single points on the proposed forms in our DFT code, 6 runs (215 atoms): 62 to 275 s each on 16 vCPUs (AMD EPYC, Intel Xeon).", "relaxations with a learned potential, and not DFT, 12 runs (215 atoms): 6 to 12 s each on one shared H100.", "HSE06 relaxation in our DFT code (216 atoms): 590 s on 16 vCPUs (AMD EPYC).", "HSE06 single point with a search for lower states in our DFT code (216 atoms): 38 s on one H200.", "HSE06 relaxation in our DFT code, 18 runs (215 to 432 atoms): 18 to 194 s each on one H100.", "HSE06 single point with a search for lower states in our DFT code, 13 runs (215 atoms): 47 to 176 s each on one H100.", "HISS single point with a search for lower states in our DFT code, 5 runs (215 atoms): 932 to 5,267 s each on 32 vCPUs (AMD EPYC, Intel Xeon).", "HISS single point with a search for lower states in our DFT code (216 atoms): 53 s on one H200.", "TASK single point with a search for lower states in our DFT code, 6 runs (215 to 216 atoms): 219 to 1,478 s each on 16 vCPUs (AMD EPYC, Intel Xeon)."]}